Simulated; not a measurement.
{"formula": "GdTi2O5", "space_group": "Pbam", "property": "lattice thermal conductivity", "of": {"temperature_K": 300}, "method": {"name": "the phonons' Boltzmann equation with three-phonon, four-phonon and isotope scattering but none by spins, and wave-like tunnelling between branches, on forces from r²SCAN+U", "program": "The DFT code, phono3py 4.13 and FourPhonon 1.3, with our own scripts for the force constants", "known_error": "Our test against measurement left out runs that failed such a check."}, "notes": ["The crystal is taken as perfectly ordered, and any mixing of its elements on one kind of site, as in a solid solution, would usually lower the conductivity, and greatly if their masses differ widely.", "An element's sites are numbered in the order in which the structure lists them.", "Wavevectors q are in the reciprocal axes of the conventional cell.", "The remaining notes are on the crystal's structure and ground state.", "In our tests on oxides, the gap in r²SCAN with a U missed measured ones by 0.5 eV on average, and was about as often too wide as too narrow.", "r²SCAN+U can choose the wrong magnetic order, or give one to a crystal that really has none."], "caution": "Some of these results are doubtful; see the notes after them.", "structure": {"cell": {"a": 7.611, "b": 8.592, "c": 5.857}, "sites": [["Gd", "4g", 0.1439, 0.331, 0], ["Ti", "4e", 0, 0, 0.2474], ["Ti", "4h", 0.1161, 0.6456, 0.5], ["O", "4f", 0, 0.5, 0.2822], ["O", "4g", 0.1732, 0.0593, 0], ["O", "4h", 0.1633, 0.087, 0.5], ["O", "8i", 0.1088, 0.7905, 0.2501]], "relaxed_in": "r²SCAN+U (U = 1.4 eV on Ti)", "starting_structure": "a guess, made by putting other elements into another crystal's structure, and relaxing or resizing it with learned potentials"}, "values": {"conductivity_W_per_m_K": null}, "ground_state": {"method": "r²SCAN+U", "program": "dft", "energy_above_hull_meV_per_atom": 0, "magnetic_order": "antiferromagnetic", "kind_of_order_is_decided_in_this_method": false}, "notes_on_the_results": {"notes": ["Those differ slightly, which adds to the error of any difference between the runs, and can by itself fail a check.", "The conductivity isn't settled, since the fitted force constants miss the cubic forces by 28.7%, where the limit is 25%. That is a failure of the fit, which in a magnet or a metal can come of the electrons changing their state as the atoms move.", "The solution itself came to 3.24 W/(m K), as a mean over directions. That and the figures below may be far off, and count as no values. The force constants were fitted to the forces in 46 randomly displaced supercells, with Born charges found by perturbation theory with PBEsol+U, on the crystal as relaxed in that, with a U of 4 eV on Ti.", "By direction, the solution came to 2.43 W/(m K) along a, 4.14 along b and 3.15 along c.", "The forces are those of the antiferromagnetic state that was calculated, at 0 K. Its spins or orbitals then have less symmetry than the crystal, so the fit averages the force constants over their domains, and misses the harmonic forces by 1.2%. Heat that the spins carry is left out, and so is their scattering of phonons. That scattering would lower the lattice's part, above all where the spins are disordered. In our test at 300 K, MnF₂, MnO and MnTe, and NiO and Fe₂O₃ with a U, came out at 0.7 to 1.4 times their measured conductivities, but Cr₂O₃ at 3.4 times.", "The heat capacity is 2.66 MJ/(m³ K). In displacements as large as classical thermal motion's, the cubic forces are 16% of the harmonic ones. The strongest bonds set that figure, which says little of a loosely held atom. Over all the modes, most of which carry little heat, the phonons' widths are on average 3.1% of their frequencies. Four-phonon collisions make 7% of the scattering of those that carry the heat.", "Half of the heat is carried by phonons below 58 cm⁻¹, and nine tenths below 271, in a spectrum that reaches 836 and whose widest gap runs from 727 to 778. Half is carried by free paths of over 25 nm, in modes that hold 0.51% of the heat capacity. Half is carried by phonons that are faster than 3.0 km/s, and half by those that live longer than 7.2 ps. These medians follow whichever modes still carry the heat, so more scattering can raise them.", "By frequency, in steps of 50 cm⁻¹ from zero, the shares of the heat are 36, 35, 6, 6, 4, 4, 2, 1 and 1%, with 4% above 450. By branch, counted from the lowest at each wavevector, the first 6 carry 18, 30, 15, 6, 1 and 1%, and the other 90 together 29%.", "These are the 8 modes with the largest shares of the heat on this mesh of 175 wavevectors, each with its number of equivalent wavevectors, its frequency, speed and lifetime, and their joint share: branch 2 at q = (0, 1/5, 0), ×2, 28 cm⁻¹, 3.6 km/s, 55 ps, 5.9%; branch 2 at q = (0, 0, 1/7), ×2, 31 cm⁻¹, 3.6 km/s, 49 ps, 5.8%; branch 3 at q = (0, 1/5, 0), ×2, 57 cm⁻¹, 6.7 km/s, 14 ps, 5.0%; branch 4 at q = (0, 1/5, 1/7), ×4, 75 cm⁻¹, 5.8 km/s, 7.4 ps, 3.7%; branch 2 at q = (0, 1/5, 1/7), ×4, 43 cm⁻¹, 3.6 km/s, 17 ps, 3.3%; branch 3 at q = (0, 0, 1/7), ×2, 53 cm⁻¹, 6.2 km/s, 8.5 ps, 2.9%; branch 2 at q = (1/5, 0, 1/7), ×4, 41 cm⁻¹, 3.2 km/s, 16 ps, 2.7%; branch 1 at q = (1/5, 0, 1/7), ×4, 35 cm⁻¹, 2.7 km/s, 21 ps, 2.4%. The modes nearest Γ also stand for the longer waves that the mesh misses, so their shares, and those of the lowest frequencies, depend on the mesh.", "It would be 7% higher without four-phonon scattering, 1% higher with one isotope of each element, and the same by relaxation times, which treat every collision as resisting the flow. Tunnelling between modes gives 22% of it, or 0.70 W/(m K), which is left out of the shares of the heat above. Our own correction for the longest sound waves, which phono3py's mesh samples poorly, gives 15% of the conductivity. In grains of 100 nm, whose walls scatter every phonon, it is 2.55 W/(m K), or 79% as much. That includes 0.71 W/(m K) of tunnelling, which was calculated again with the walls' scattering added to the modes' widths. Of the heat in those grains, tunnelling aside, half is carried below 74 cm⁻¹ and nine tenths below 333, and the lowest three branches carry 52%. With tunnelling, the conductivity within such a grain is 2.00 W/(m K) along a, 3.29 along b and 2.35 along c. Tunnelling isn't calculated again for the mean values without four-phonon scattering and with one isotope of each element, but is held at 0.70 W/(m K).", "By the fitted force constants, the lowest optical mode at Γ is 73 cm⁻¹, moving the atoms mostly along a, with 48% of its kinetic energy on Gd, 36% on O (14% on O3 and 11% on O1) and 17% on Ti (12% on Ti1); and the lowest mode of the waves that double the cell, at q = (0, 1/2, 0), is 50 cm⁻¹, moving the atoms mostly along a, with 50% of its kinetic energy on Gd, 29% on O and 21% on Ti (13% on Ti1). A mode can be low because its atoms are heavy, so these shares needn't show which atom is held most loosely.", "A separate calculation of its harmonic spectrum, by frozen waves, found no imaginary mode at its own wavevectors.", "The remaining notes are on the crystal's structure and ground state.", "The magnetic order is undecided, since the lowest states are too close to rank with confidence."]}, "run_times": {"this_property": ["Drawing of randomly displaced supercells: 3 s on 4 vCPUs (AMD EPYC).", "r²SCAN+U single point, 48 runs (spin-polarised): from 93 s (128 atoms, 3 k-points) to 23 min (160 atoms, 9 k-points) on 16 vCPUs (AMD EPYC), summing to 4.2 h.", "r²SCAN+U single point (96 atoms, 6 k-points, spin-polarised): 1.8 min on 32 vCPUs (AMD EPYC).", "r²SCAN+U single point (160 atoms, 6 k-points, spin-polarised): 81 min on 16 vCPUs (AMD EPYC).", "PBEsol+U single point, 2 runs (32 atoms, 24 k-points, spin-polarised): 54 to 57 s each on 4 vCPUs (AMD EPYC).", "PBEsol+U single point (32 atoms, 112 k-points, spin-polarised): 55 s on 16 vCPUs (AMD EPYC).", "PBEsol+U search for the lowest filling of the orbitals (32 atoms, 8 k-points, spin-polarised, light settings): 4.3 min on 4 vCPUs (AMD EPYC).", "PBEsol+U relaxation (32 atoms, 24 k-points, spin-polarised, 6 steps): 34 s on 16 vCPUs (AMD EPYC).", "PBEsol+U single point with band energies, 2 runs (32 atoms, 112 k-points, spin-polarised): 99 s (bands at 77 k-points) and 1.7 min (bands at 21 k-points) on 16 vCPUs (AMD EPYC).", "PBEsol+U DFPT permittivity and Born charges with their ground state (32 atoms, 60 k-points, further k-points of its own for the field's response, spin-polarised): 12 min on 16 vCPUs (AMD EPYC).", "phono3py and FourPhonon, phonon Boltzmann transport with three-phonon scattering and randomly sampled four-phonon processes, after a fit of force constants to given forces (32 atoms, 175 three-phonon q-points): 5.9 min on 16 vCPUs (AMD EPYC).", "Together these used 97 vCPU-hours."]}}